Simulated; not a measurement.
{"formula": "Hf2NiZnN", "space_group": "P4/nmm", "property": "relaxed structure and formation energy", "method": {"name": "r²SCAN", "program": "dft", "known_error": "On compounds other than oxides and halides in our tests, it missed measured formation enthalpies by 0.06 eV per atom and volumes by 1.6% on average. Its competing phases and elements may have used any of our builds. Put on one zero, their energies agreed within 0.13 meV per atom in nine of ten, but about one magnetic run in fifty ended in another state."}, "notes": ["A learned potential took the relaxation's first steps, and DFT finished it. No distortion of lower symmetry was looked for, except any that an order of spins or orbitals brings, so the crystal may be unstable against one.", "The values with spin–orbit coupling rest on a further run, with no atom moved. All the others leave it out.", "The hull is built from a list of measured and predicted phases of these elements, in the same method. Most of those were relaxed by a learned potential and then loosely by DFT, which in a few left the potential's cell as it was.", "In our tests the cohesive energies of 22 transition metals missed by 0.4 eV per atom on average, and a compound carries its elements' errors in proportion.", "The states at the Fermi level are averaged over about 0.1 eV.", "A label such as Hf1 counts that element's sites, in the structure's order.", "Our list of phases has no other structure of this formula, so none was compared."], "structure": {"origin_choice": 2, "cell": {"a": 3.417, "c": 11.783}, "sites": [["Hf", "2c", 0.25, 0.25, 0.2245], ["Hf", "2c", 0.25, 0.25, 0.5925], ["Ni", "2c", 0.25, 0.25, 0.8418], ["Zn", "2a", 0.75, 0.25, 0], ["N", "2c", 0.25, 0.25, 0.4086]], "relaxed_in": "r²SCAN", "before_relaxation": {"source": "a calculated one from the Alexandria database", "space_group": "P4/nmm", "origin_choice": 2, "cell": {"a": 3.421, "c": 11.999}, "sites": [["Hf", "2c", 0.25, 0.25, 0.2292], ["Hf", "2c", 0.25, 0.25, 0.5899], ["Ni", "2c", 0.25, 0.25, 0.8414], ["Zn", "2a", 0.75, 0.25, 0], ["N", "2c", 0.25, 0.25, 0.4085]]}}, "values": {"formation_energy_eV_per_atom": -0.938, "energy_above_hull_meV_per_atom": 93, "cohesive_energy_eV_per_atom": 5.67, "band_gap_eV": 0.0, "states_at_fermi_level_per_eV_per_atom": 0.36, "unenhanced_sommerfeld_coefficient_mJ_per_K2_per_mol_of_atoms": 0.84, "density_g_per_cm3": 11.95, "volume_Å3_per_atom": 13.76, "magnetic_order": "none", "formation_energy_with_spin_orbit_eV_per_atom": -0.938, "band_gap_with_spin_orbit_eV": 0.0, "states_at_fermi_level_with_spin_orbit_per_eV_per_atom": 0.35, "dimensions_of_bonding": 3, "is_polar": false, "nearest_neighbours_Å": {"Hf–N": 2.17, "Zn–Zn": 2.42, "Ni–Zn": 2.53}, "neighbours": {"Hf1": "1 N at 2.17 Å, 4 Ni at 2.54 Å, 4 Zn at 3.15 Å and 4 Hf at 3.24 Å", "Hf2": "5 N (1 at 2.17 and 4 at 2.42 Å), 1 Ni at 2.94 Å and 12 Hf (4 at 3.24, 4 at 3.25 and 4 at 3.42 Å)", "Ni": "4 Zn at 2.53 Å and 5 Hf (4 at 2.54 and 1 at 2.94 Å)", "Zn": "4 Zn at 2.42 Å, 4 Ni at 2.53 Å and 4 Hf at 3.15 Å", "N": "6 Hf (2 at 2.17 and 4 at 2.42 Å) [NHf₆ octahedron, uneven bonds]"}, "shortest_distances_of_other_pairs_Å": {"Ni–Ni": 3.42}, "lowest_mixture_of_other_formulas": [{"formula": "HfNiZn", "space_group": "P-62m", "share_of_atoms": 0.6, "formation_energy_eV_per_atom": -0.44, "structure_is_from": "Alexandria"}, {"formula": "HfN", "space_group": "P6_3/mmc", "share_of_atoms": 0.4, "formation_energy_eV_per_atom": -1.918, "structure_is_from": "OQMD"}], "energy_above_that_mixture_meV_per_atom": 93}, "notes_on_the_results": {"notes": ["Through its 1 N, Hf1 shares corners with 5 Hf (Hf–N–Hf 90 to 180°). Through its 5 N, Hf2 shares edges with 8 Hf, and corners with 9 Hf (Hf–N–Hf 90 to 180°). That count leaves out Ni and Zn.", "The formation energy is relative to hcp Hf, ferromagnetic fcc Ni, hcp Zn and N₂ molecules.", "The HfN in the mixture lies 39 meV per atom below a measured form, which is in space group Fm-3m (COD 1539063).", "No lower state came from starting with parallel or opposed spins."]}, "run_times": {"relaxation_and_ground_state": ["The learned potential PET-OMat, first guess at the structure, which DFT may not use (10 atoms): 8 s on 4 vCPUs (Intel Xeon).", "r²SCAN single point, 8 runs: from 13 s (10 atoms, 256 k-points, light settings) to 53 s (20 atoms, 128 k-points, spin-polarised, light settings) on 4 vCPUs (Intel Xeon), summing to 3.5 min.", "r²SCAN single point, 2 runs (20 atoms, 128 k-points, spin-polarised, light settings): 40 to 46 s each on 16 vCPUs (Intel Xeon).", "r²SCAN relaxation (10 atoms, 288 k-points, 8 steps): 48 s on 4 vCPUs (Intel Xeon).", "r²SCAN relaxation (10 atoms, 600 k-points, 5 steps): 9 s on 16 vCPUs (AMD EPYC).", "r²SCAN single point with band energies (10 atoms, 324 k-points, bands at 175 k-points): 7 s on 16 vCPUs (AMD EPYC).", "r²SCAN single point with density of states (10 atoms, 144 k-points, 1,152-point k-mesh for the density of states): 27 s on 4 vCPUs (Intel Xeon).", "r²SCAN+SOC single point with density of states (10 atoms, 144 k-points, 1,152-point k-mesh for the density of states): 28 s on 16 vCPUs (Intel Xeon).", "Together these used 54 vCPU-minutes."]}}